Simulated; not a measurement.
{"formula": "NpAm2O6", "space_group": "P-3m1", "property": "Mössbauer parameters", "of": {"nucleus": "237Np"}, "method": {"name": "r²SCAN", "program": "dft", "known_error": "In our tests its isomer shifts missed 6 measured ones by 6 mm/s on average, of a range of 92."}, "notes": ["The parameters are for atoms at rest. They are calculated with harder PAW data than usual. Velocities are for the γ ray of 59.54 keV. They are calculated without the U, on the structure and in the magnetic order that r²SCAN+U gave. The coupling is eQVzz, for the ground level's tabulated quadrupole moment Q of +3886 mb (Stone, IAEA, INDC(NDS)-0833, 2021).", "The isomer shift is against NpAl₂, from the density at the nucleus by a straight line that is fitted to the measured shifts of 6 sites. So few sites, of which only one is in a metal, make the known error itself unsure. The one of Np(VI) was missed by 16 mm/s when it was left out of the fit. We haven't compared this nucleus's calculated couplings with measured ones.", "Spin–orbit coupling is left out, which can move the gradients at and beside Np and Am. In our tests it moved some heavy elements' by next to nothing, and Bi's in Bi₂Se₃ by over half.", "The gradients are those of the magnetic state, whose order, uneven filling of the orbitals or slight distortion can give a site a gradient or an asymmetry that the structure's symmetry forbids.", "The remaining notes are on the crystal's structure and ground state.", "Nearly all the compounds of Am from which the hull is built are copies of like elements' compounds, so a missing competing phase is likelier than usual.", "A partly filled 5f shell has several states in r²SCAN, and a calculation can end in one that is up to 0.1 eV per atom above the lowest, with another gap and another ranking of the magnetic orders. In our tests against measurement, r²SCAN bound trivalent americium too weakly, by about 0.8 eV for each Am atom, and tetravalent by 0.4. So it can make americium divalent where it really isn't.", "The ground state's moments on neptunium and americium are the spins alone, without the orbital moments that spin–orbit coupling brings. The real moments on neptunium and americium, and their order, may be quite different, or they may vanish.", "r²SCAN+U can choose the wrong magnetic order, or give one to a crystal that really has none."], "caution": "The crystal's structure or ground state is in some doubt; see the notes after the results.", "values": {"sites": {"Np": {"isomer_shift_mm_per_s": -13, "quadrupole_coupling_mm_per_s": null}}}, "structure": {"cell": {"a": 3.815, "c": 9.355}, "sites": [["Np", "1a", 0, 0, 0], ["Am", "2d", "1/3", "2/3", 0.3343], ["O", "2c", 0, 0, 0.2478], ["O", "2d", "1/3", "2/3", 0.08], ["O", "2d", "1/3", "2/3", 0.5829]], "relaxed_in": "r²SCAN+U (U = 1 eV on Np)", "starting_structure": "a guess, made by putting other elements into another crystal's structure, with its cell estimated from like compounds, by learned potentials and a fit to DFT's volumes"}, "ground_state": {"method": "r²SCAN+U", "program": "dft", "energy_above_hull_meV_per_atom": 7, "magnetic_order": "ferromagnetic"}, "notes_on_the_results": {"notes": ["At Np the calculation gives a quadrupole coupling eQVzz of +2.97 mm/s, from Vzz = +1.52 along c (towards a neighbouring O) and η = 0, with Vzz in 10²¹ V/m².", "No quadrupole coupling is given as a value, since the f shell may be partly filled, and this calculation can't be relied on for which of its orbitals are filled.", "No hyperfine field is given, since at Np it usually comes mostly from the 5f electrons' orbital moment, which needs spin–orbit coupling.", "The remaining notes are on the crystal's structure and ground state.", "The electrons with a U may settle in several states, and this is the lowest that a search found in this cell.", "r²SCAN puts the filled 5f levels of americium too high and the empty ones too low, which can close a gap, and then makes its magnetic order unreliable. Such salts are usually insulators, so the real crystal may well have a gap."]}, "run_times": {"this_property": ["r²SCAN single point (9 atoms, 72 k-points, spin-polarised): 32 s on 4 vCPUs (Intel Xeon).", "r²SCAN single point (9 atoms, 882 k-points, spin-polarised): 30 s on 16 vCPUs (AMD EPYC).", "r²SCAN single point with electric field gradients, 2 runs (9 atoms, spin-polarised, 800 eV cutoff): 73 s (2,023 k-points) and 2.0 min (3,087 k-points) on 16 vCPUs (AMD EPYC).", "Together these used 61 vCPU-minutes."]}}